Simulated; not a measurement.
{"formula": "Sr2SiO4", "space_group": "P2_1/c", "property": "lattice thermal conductivity", "of": {"temperature_K": 300}, "method": {"name": "the phonons' Boltzmann equation with three-phonon, four-phonon and isotope scattering, and wave-like tunnelling between branches, on forces from r²SCAN", "program": "The DFT code, phono3py 4.13 and FourPhonon 1.3, with our own scripts for the force constants", "known_error": "In our test of r²SCAN near 300 K on 44 crystals that are bonded in three dimensions, it lay typically 13% above single crystals' measured values and 50% above polycrystals', and one in ten was off by a factor of 2."}, "notes": ["The crystal is taken as perfectly ordered, and any mixing of its elements on one kind of site, as in a solid solution, would usually lower the conductivity, and greatly if their masses differ widely.", "The conductivity is a mean over directions, for the perfect lattice as it is at 0 K, whether or not that survives to this temperature.", "The force constants were fitted to the forces in 70 randomly displaced supercells, with Born charges found by perturbation theory with r²SCAN.", "The strongest bonds set the cubic forces' share, which says little of a loosely held atom.", "The carriers' medians are weighted by the heat that each mode carries, and that of the free path needn't be the product of the other two. These medians follow whichever modes still carry the heat, so more scattering can raise them.", "Branches are counted from the lowest at each wavevector.", "The phonons' mesh has 245 wavevectors, and a listed mode's share of the heat is that of all its equivalent wavevectors together. The modes nearest Γ also stand for the longer waves that the mesh misses, so their shares, and those of the lowest frequencies, depend on the mesh.", "Tunnelling between branches is in the conductivity, and is left out of the shares of the heat and of the medians. Tunnelling isn't calculated again for any figure in grains, with one isotope or without four-phonon scattering.", "The grains' walls are taken to scatter every phonon.", "Wavevectors q are in the reciprocal axes of the conventional cell.", "The remaining notes are on the crystal's structure and ground state.", "The gap in r²SCAN is typically 20 to 30% too narrow, by our tests."], "structure": {"cell": {"a": 5.672, "b": 7.089, "c": 11.007, "beta": 117.84}, "sites": [["Sr", "4e", 0.0296, 0.0004, 0.3026], ["Sr", "4e", 0.3135, 0.1579, 0.0767], ["Si", "4e", 0.3394, 0.7212, 0.0812], ["O", "4e", 0.155, 0.6773, 0.6411], ["O", "4e", 0.2428, 0.6817, 0.4291], ["O", "4e", 0.2908, 0.0042, 0.5699], ["O", "4e", 0.3459, 0.2307, 0.8222]], "relaxed_in": "r²SCAN", "starting_structure": "a calculated one from the Materials Project"}, "values": {"conductivity_W_per_m_K": 1.8, "conductivity_by_axis_W_per_m_K": {"a": 1.6, "b": 2.3, "c": 1.6}, "principal_conductivities_W_per_m_K": [1.5, 1.6, 2.3], "isotopically_pure_conductivity_W_per_m_K": 1.8, "conductivity_in_100_nm_grains_W_per_m_K": 1.5, "lattice_thermal_diffusivity_mm2_per_s": 0.82, "isochoric_heat_capacity_MJ_per_m3_K": 2.22, "heat_carriers": {"median_free_path_nm": 15, "median_speed_km_per_s": 2.8, "median_lifetime_ps": 4.9, "percent_of_heat_capacity_that_carries_half_the_heat": 0.56}, "frequency_below_which_heat_is_carried_cm-1": {"50%": 54, "90%": 243}, "percent_of_heat_by_frequency_cm-1": {"0 to 50": 46, "50 to 100": 28, "100 to 150": 9, "150 to 200": 5, "200 to 250": 4, "250 to 300": 3, "300 to 350": 0, "350 to 400": 1, "400 to 450": 0, "over 450": 5}, "percent_of_heat_by_branch": {"1": 21, "2": 27, "3": 19, "4": 2, "5": 2, "6": 1, "7 to 84": 28}, "modes_that_carry_the_most_heat": [{"branch": 1, "at": "q = (0, 1/7, 0)", "equivalent_wavevectors": 2, "frequency_cm-1": 22, "speed_km_per_s": 3.2, "lifetime_ps": 38, "percent_of_heat": 3.9}, {"branch": 3, "at": "q = (0, 1/7, 0)", "equivalent_wavevectors": 2, "frequency_cm-1": 44, "speed_km_per_s": 6.2, "lifetime_ps": 8.9, "percent_of_heat": 3.5}, {"branch": 3, "at": "q = (0, 1/7, 1/5)", "equivalent_wavevectors": 4, "frequency_cm-1": 56, "speed_km_per_s": 5.4, "lifetime_ps": 6.3, "percent_of_heat": 3.3}, {"branch": 2, "at": "q = (0, 0, 1/5)", "equivalent_wavevectors": 2, "frequency_cm-1": 22, "speed_km_per_s": 3.2, "lifetime_ps": 32, "percent_of_heat": 3.2}, {"branch": 3, "at": "q = (0, 0, 1/5)", "equivalent_wavevectors": 2, "frequency_cm-1": 40, "speed_km_per_s": 5.6, "lifetime_ps": 10, "percent_of_heat": 3.2}, {"branch": 2, "at": "q = (0, 1/7, 0)", "equivalent_wavevectors": 2, "frequency_cm-1": 24, "speed_km_per_s": 3.5, "lifetime_ps": 24, "percent_of_heat": 2.9}, {"branch": 2, "at": "q = (1/7, 0, −1/5)", "equivalent_wavevectors": 2, "frequency_cm-1": 30, "speed_km_per_s": 3.4, "lifetime_ps": 19, "percent_of_heat": 2.8}, {"branch": 3, "at": "q = (1/7, 1/7, 0)", "equivalent_wavevectors": 4, "frequency_cm-1": 63, "speed_km_per_s": 5.0, "lifetime_ps": 5.5, "percent_of_heat": 2.7}], "heat_capacity_weighted_anharmonic_linewidth_percent_of_frequency": 3.3, "cubic_forces_at_classical_thermal_displacements_percent_of_harmonic": 15, "four_phonon_percent_of_heat_carrying_phonons_scattering": 12, "tunnelling_percent_of_conductivity": 24}, "ground_state": {"method": "r²SCAN", "program": "dft", "energy_above_hull_meV_per_atom": 0, "magnetic_order": "none"}, "notes_on_the_results": {"notes": ["The direction of the lowest principal value lies 25° from the normal to a and b.", "The conductivity would be 13% higher without four-phonon scattering, and unchanged in the relaxation-time approximation.", "Our own correction for the longest sound waves, which phono3py's mesh samples poorly, gives 13% of the conductivity.", "A separate calculation of its harmonic spectrum, by frozen waves, found no imaginary mode at its own wavevectors."]}, "run_times": {"this_property": ["Drawing of randomly displaced supercells: 3 s on 4 vCPUs (AMD EPYC).", "r²SCAN single point, 70 runs: from 12 s (84 atoms, 3 k-points) to 3.7 min (140 atoms, 4 k-points) on 4 vCPUs, summing to 62 min.", "r²SCAN single point, 4 runs (140 atoms): from 3 s (4 k-points) to 3 s (6 k-points) on one H100 GPU, summing to 12 s.", "r²SCAN DFPT permittivity and Born charges with their ground state (28 atoms, 24 k-points, further k-points of its own for the field's response): 14 s on 16 vCPUs (AMD EPYC).", "phono3py and FourPhonon, phonon Boltzmann transport with three-phonon scattering and randomly sampled four-phonon processes, after a fit of force constants to given forces (28 atoms, 245 three-phonon q-points): 7.3 min on 16 vCPUs (Intel Xeon).", "Together these used 6.2 vCPU-hours and 12 s of an H100."]}}